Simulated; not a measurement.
{"formula": "HgCd2Te3", "space_group": "Cmc2_1", "property": "point defect", "of": {"defect": "Li on Cd's site"}, "method": {"name": "HSE06 supercell at one k-point, with the atoms held where r²SCAN+rVV10 left them after a search in PBEsol, and corrected for its size", "program": "VASP 6.6.1, with our DFT code for the band gap and the permittivities, and pydefect 0.10.1 for the correction"}, "notes": ["Charges from +1 to −1 were calculated, in a supercell of 48 atoms whose images lie 11.0 Å apart. There, at one mean-value k-point, away from Γ, VASP relaxed ten defect structures with PBEsol, and then, with r²SCAN+rVV10, the best at each charge that the defect held. A relaxation stops, often at its first step in the second functional, once it is predicted to gain under 4 meV more in the first or 8 meV in the second, and that gain is counted. One that runs out of steps may have up to 50 meV left. The size correction (after Kumagai and Oba) uses a static permittivity of 12.5 to 13.5 by axis.", "Only the nearest neighbours are listed, so longer bonds may be left out.", "A shallow level's depth isn't the hybrid's own, since the model takes its mass and permittivity from the study in r²SCAN.", "The remaining notes are on the crystal's structure and ground state.", "The ground state's two gaps alone don't show whether spin–orbit coupling has inverted the bands.", "Without spin–orbit coupling, a narrow gap in r²SCAN+rVV10 of a compound of Sb, Te, Hg or Tl can be too wide as well as too narrow.", "With spin–orbit coupling a gap in r²SCAN+rVV10 is usually too narrow, unless the bands are inverted, so it needn't be nearer the real one than the gap without."], "caution": "Some of these results are doubtful; see the notes after them.", "values": {"host_band_gap_eV": 1.06, "stable_charges": [0, -1], "transition_levels": [{"charges": "0/-1", "above_valence_band_eV": 0.04, "below_conduction_band_eV": 1.02, "kind": "shallow acceptor"}]}, "structure": {"cell": {"a": 13.802, "b": 7.971, "c": 7.563}, "sites": [["Hg", "4a", 0, 0.1668, 0], ["Cd", "8b", 0.1669, 0.3333, 0.4988], ["Te", "4a", 0, 0.167, 0.374], ["Te", "8b", 0.1669, 0.3338, 0.8723]], "relaxed_in": "r²SCAN+rVV10", "starting_structure": "a calculated one from the Open Quantum Materials Database"}, "ground_state": {"method": "r²SCAN+rVV10", "program": "our DFT code", "energy_above_hull_meV_per_atom": 8, "magnetic_order": "none"}, "notes_on_the_results": {"notes": ["VASP then ran HSE06 on three of the defect's structures and on the perfect cell, with the atoms held. Those are the states that were stable in r²SCAN or might become so, and the hybrid hasn't tested any other charge. The valence-band top is the perfect cell's highest level, moved by r²SCAN's step from its k-point to the true top, and the gap of 1.1 eV is HSE06's by our DFT code. These values leave out spin–orbit coupling, which narrows the ground state's gap by 0.25 eV.", "As the Fermi level rises through the gap, the defect's charge goes from 0 to −1. (0/−1) is shallow: no deeper state of its hole was found, and a hydrogen-like model with a calculated band mass of 0.46 free-electron masses binds it by roughly 0.038 eV. No positive state was found to be stable in the gap (though the crossing (+1/−1) lies only 0.07 eV inside the valence band).", "Counting from the valence-band top, the study from r²SCAN+rVV10's energies, in the same gap, has (0/−1) shallow, about 0.038 eV from the valence-band top by a hydrogen-like model.", "At a charge of −1, it has 4 Te at 2.73 Å, where Cd had 4 Te at 2.82 Å.", "In HSE06 some of the charge is in a band at a charge of 0, so that state is left out.", "These further numbers aren't settled. A state at a charge of 0 isn't counted, since some of the charge is in a band. If it is counted, then by HSE06's own states, at +1, 0 and −1, (0/−1) lies 0.05 eV above the valence-band top. The energy of so spread a hole depends on the cell. At its one k-point, the perfect crystal's highest filled level lies 0.17 eV below the valence-band top, and the hole gains up to 0.08 eV by exchange with itself.", "Another form of this crystal is 4 meV per atom lower, so this one may be unstable to a distortion that this supercell can't hold."], "on_the_method": {"known_error": "Only two deep acceptors' levels were checked, which were 0.06 and 0.13 eV deeper than measured."}}, "run_times": {"this_property": ["Our DFT code, r²SCAN single point, 2 runs (12 atoms): 16 s (3×3×3 k-mesh) and 32 s (90 k-points) on 4 vCPUs (AMD EPYC).", "Our DFT code, r²SCAN single point with band energies (12 atoms, 60 k-points, bands at 70 k-points): 29 s on 16 vCPUs (AMD EPYC).", "Our DFT code, r²SCAN single point with band energies (12 atoms, 60 k-points, bands at 4 k-points): 26 s on 4 vCPUs (AMD EPYC).", "Our DFT code, HSE06 single point (12 atoms, 36 k-points): 2.9 min on 16 vCPUs (AMD EPYC).", "Our DFT code, r²SCAN single point with band energies (12 atoms, 60 k-points, bands at 4 k-points): 28 s on 4 vCPUs (AMD EPYC).", "Our DFT code, r²SCAN DFPT Γ-point phonons, permittivity and Born charges with their ground state (12 atoms, 90 k-points, further k-points of its own for the field's response): 3.2 min on 16 vCPUs (AMD EPYC).", "pydefect, finite-size charge corrections, 11 runs: 2 to 3 s each on 4 vCPUs, summing to 23 s.", "Its runs, timed or not, include those on the perfect crystal, and the semilocal search for the defect's structures."]}}